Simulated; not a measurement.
{"formula": "ZnGeO3", "space_group": "R-3", "property": "point defect", "of": {"defect": "Al on Ge's site"}, "method": {"name": "HSE06 supercell at one k-point, with the atoms held where r²SCAN left them after a search in PBEsol, and corrected for its size", "program": "VASP 6.6.1, with our DFT code for the band gap and the permittivities, and pydefect 0.10.1 for the correction", "known_error": "Only two deep acceptors' levels were checked, which were 0.06 and 0.13 eV deeper than measured; it binds localised holes less deeply than our study in r²SCAN, by up to 2 eV in the widest gaps."}, "notes": ["Charges from +1 to −1 were calculated, in a supercell of 80 atoms whose images lie 9.9 Å apart. There, at one mean-value k-point, away from Γ, VASP relaxed six defect structures with PBEsol, and then, with r²SCAN, the best at each charge that the defect held. A relaxation stops, often at its first step in the second functional, once it is predicted to gain under 4 meV more in the first or 8 meV in the second, and that gain is counted. One that runs out of steps may have up to 50 meV left. The size correction (after Kumagai and Oba) uses a static permittivity of 11.9 to 18.6 by axis.", "Only the nearest neighbours are listed, so longer bonds may be left out.", "The remaining notes are on the crystal's structure and ground state.", "The gap in r²SCAN is typically 20 to 30% too narrow, by our tests."], "caution": "Some of these results are doubtful; see the notes after them.", "structure": {"cell": {"a": 4.966, "c": 13.852}, "sites": [["Zn", "6c", 0, 0, 0.1326], ["Ge", "6c", 0, 0, 0.3437], ["O", "18f", 0.015, 0.3765, 0.9237]], "relaxed_in": "r²SCAN", "starting_structure": "a calculated one from the Materials Project"}, "values": {"host_band_gap_eV": 4.42, "stable_charges": [0, -1], "further_charges_may_be_stable": true, "transition_levels": [{"charges": "0/-1", "above_valence_band_eV": 0.67, "below_conduction_band_eV": 3.75}]}, "ground_state": {"method": "r²SCAN", "program": "our DFT code", "energy_above_hull_meV_per_atom": 16, "magnetic_order": "none"}, "notes_on_the_results": {"notes": ["VASP then ran HSE06 on two of the defect's structures and on the perfect cell, with the atoms held. Those are the states that were stable in r²SCAN or might become so, and the hybrid hasn't tested any other charge. The valence-band top is the perfect cell's highest level, moved by r²SCAN's step from its k-point to the true top, and the gap of 4.4 eV is HSE06's by our DFT code.", "As the Fermi level rises through the gap, the defect's charge goes from 0 to −1. (0/−1) lies 0.67 eV above the valence-band top and 3.75 eV below the conduction-band bottom. No positive state was found to be stable in the gap (but no starting structure put a second hole into the first one's distortion).", "Counting from the valence-band top, the study from r²SCAN's energies, in the same gap, has (0/−1) at 1.02 eV. That study's energy at a charge of 0 isn't plain r²SCAN's, whose self-interaction tends to spread a carrier. The trapped hole's energy is taken from its orbital, as calculated in the same structure without that carrier.", "At a charge of −1, it has 6 O at 1.88 to 1.94 Å, where Ge had 6 O at 1.87 to 1.93 Å. At a charge of 0, with one unpaired electron and 65% of the atoms' spin on one O, it has 6 O at 1.84 to 2.00 Å, where Ge had 6 O at 1.87 to 1.93 Å.", "With self-interaction taken out, the study in r²SCAN traps a hole 1.02 eV from the valence-band top, at a charge of 0. Methods can differ by half an eV or more on such a carrier, even on one structure.", "HSE06 often makes so wide a gap too narrow, by a few tenths of an eV or, in the widest, by over 2 eV, so levels may lie further from one edge or both than is given, and one just inside the true gap may be missed.", "The remaining notes are on the crystal's structure and ground state.", "Learned potentials relaxed some other structures of this formula and put them higher, and DFT didn't calculate them, so one may still be lower."]}, "run_times": {"this_property": ["Our DFT code, r²SCAN single point (10 atoms, 98 k-points): 5 s on 4 vCPUs (Intel Xeon 6975P-C).", "Our DFT code, HSE06 single point with band energies (10 atoms, 4×4×4 k-mesh, bands at 1 k-point): 23 s on 16 vCPUs (AMD EPYC).", "Our DFT code, r²SCAN single point with band energies (10 atoms, 6×6×6 k-mesh, bands at 4 k-points): 7 s on 4 vCPUs (Intel Xeon Platinum 8175M).", "Our DFT code, r²SCAN DFPT Γ-point phonons, permittivity and Born charges with their ground state (10 atoms, 98 k-points, further k-points of its own for the field's response): 24 s on 4 vCPUs (AMD EPYC).", "pydefect, finite-size charge corrections, 13 runs: 2 to 3 s each on 4 vCPUs (AMD EPYC), summing to 36 s.", "Its runs, timed or not, include those on the perfect crystal, and the semilocal search for the defect's structures."]}}